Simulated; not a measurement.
{"material": "amorphous Si₃N₄", "defect": "P in place of Si", "method": "These results are calculated by density functional theory, in the hybrid HSE06 unless a key names another functional. The film is modelled by 6 periodic cells, with no surface, which were chosen from 32 for a low energy, a wide gap and few dangling bonds. First learned NEP potentials quenched them from the melt at about 20 K/ps and a chosen density, with springs against gas molecules, and the learned PET-MAD-S 1.6 annealed those. r²SCAN then aged each by keeping whichever of over 100 local disturbances lowered it, and r²SCAN+rVV10 relaxed it to zero stress. Plain r²SCAN then relaxed its atoms once more. Each site is a random Si atom of a cell. The film only relaxes about the defect, and isn't melted or annealed with it, so an impurity that was there during growth may be bonded otherwise. Our plane-wave PAW DFT code relaxed each charge at fixed volume and spin, first in r²SCAN (500 eV) from distorted starts and from the neighbouring charges' structures, and then in HSE06 (450 eV) from the best of those, at Γ. Spin–orbit coupling and zero-point motion are left out. Charged cells have Kumagai and Oba's correction, and vertical levels that of Gake et al., both in our own code, with the film's dielectric constants from perturbation theory in r²SCAN, at Γ in one to three of its cells.", "known_error": "In our tests, mostly on vacancies, H and main-group guests in oxides and nitrides, a site's thermodynamic level in HSE06 moved by 0.05 eV in VASP at the same structures (root mean square), by 0.2 in a cell four times as large, and by 0.2 with 60% more starts, which moved a mean of six sites by 0.1. Most hardly moved, and a few by 1 eV or more. Those starts moved HSE06's vertical levels by 0.4 eV, and formation energies in both HSE06 and r²SCAN by 0.2, apart from two sites in Si₃N₄. Where we compared them, HSE06's gaps of such cells lay from about 1.5 eV under measured ones (SiO₂ and AlN) to about 1 over (Nb₂O₅), so whether a level near an edge is in a real film's gap isn't settled.", "check_against_measurements": "We found no measured level of an identified defect in an amorphous nitride. In HSE06, eleven vertical levels in amorphous oxides were 0.9 eV from measured absorption, photoemission and detrapping energies (root mean square), which misses our bar of 0.6, though an absorption also has the attraction that these leave out. The error in a change was 1.2 eV, against 2.1 for predicting none. HSE06's thermodynamic levels in two silicate glasses failed against redox potentials in melts: under 80% of pairs were in order, and changes were worse than predicting none. A melt compensates each charge and these cells don't, and the errors follow the defect's charge, by about 1 eV for each unit.", "definitions": "A level is the Fermi level at which two relaxed charges are equal in energy, whatever barrier lies between them. A vertical level keeps the atoms of its first charge, and has no attraction between electron and hole. Each method's edges are its own highest filled and lowest empty levels of the same cell with nothing added. They can be tail states, and they and the film's own traps can lie on the miscoordinated atoms that a fast quench leaves. U is the level at which a charge gains an electron less that at which it loses one. It is given only at sites where every carrier is on or beside the defect, and the spin on the P changes in both steps with no bond between anions made or broken, so its mean needn't be the difference of the mean levels. A carrier counts as spread if under about half of it lies in a sphere of 15 atoms' volume. So small a cell can't hold a shallow, hydrogen-like state. A state with no unpaired electron is spin-restricted. Each method has its own state of each charge, which is the lowest that it found, except that one with a spread carrier has to be 0.7 eV lower to count, and one with a carrier trapped elsewhere 0.5 eV. Charges that weren't tried can be lower, as the film itself can trap further carriers. A bond is any contact within 0.45 Å of the covalent radii's sum that no third atom bridges at over 80°. Formation energies have the Fermi level at the method's own valence edge, and exchange atoms with black P and Si. They leave out what the glass itself gained, where undoing the defect shows a gain. If the P held all the change, its formal valence would be the charge plus 4.", "charges_tried": ["+1", "0", "−1"], "sites": 6, "levels": [{"charges": "+1/0", "above_valence_edge_in_hse06_ev": {"mean": 2.7, "standard_deviation": 0.5, "sites": 6}, "below_conduction_edge_in_hse06_ev": {"mean": 1.5, "standard_deviation": 0.48, "sites": 6}, "above_valence_edge_by_site_in_hse06_ev": [3.69, 2.32, 2.45, 2.48, 2.67, 2.61], "above_valence_edge_where_all_carriers_are_on_or_beside_the_defect_in_hse06_ev": {"mean": 2.87, "standard_deviation": 0.72, "sites": 3}, "above_valence_edge_in_r2scan_ev": {"mean": 2.02, "standard_deviation": 0.47, "sites": 6}, "notes_on_hse06": ["At 3 of the 6 sites a carrier lies mainly on the film's atoms beyond the defect's first neighbours at charge 0, in a trap that the film has anyway or that the defect made."]}, {"charges": "0/−1", "above_valence_edge_in_hse06_ev": {"mean": 2.69, "standard_deviation": 0.65, "sites": 6}, "below_conduction_edge_in_hse06_ev": {"mean": 1.52, "standard_deviation": 0.7, "sites": 6}, "above_valence_edge_by_site_in_hse06_ev": [2.5, 2.3, 3.34, 2.31, 3.66, 2.03], "above_valence_edge_where_all_carriers_are_on_or_beside_the_defect_in_hse06_ev": {"mean": 2.28, "standard_deviation": 0.24, "sites": 3}, "above_valence_edge_in_r2scan_ev": {"mean": 2.12, "standard_deviation": 0.55, "sites": 6}, "notes_on_hse06": ["At 2 of the 6 sites a carrier lies mainly on the film's atoms beyond the defect's first neighbours at charge 0, in a trap that the film has anyway or that the defect made.", "At 1 of the 6 sites a carrier lies mainly on the film's atoms beyond the defect's first neighbours at charge 0 and −1, in a trap that the film has anyway or that the defect made."]}, {"charges": "+1/−1", "above_valence_edge_in_hse06_ev": {"mean": 2.7, "standard_deviation": 0.4, "sites": 6}, "below_conduction_edge_in_hse06_ev": {"mean": 1.51, "standard_deviation": 0.42, "sites": 6}, "above_valence_edge_by_site_in_hse06_ev": [3.1, 2.31, 2.89, 2.4, 3.17, 2.32], "above_valence_edge_where_all_carriers_are_on_or_beside_the_defect_in_hse06_ev": {"mean": 2.76, "standard_deviation": 0.42, "sites": 5}, "above_valence_edge_in_r2scan_ev": {"mean": 2.07, "standard_deviation": 0.36, "sites": 6}, "notes_on_hse06": ["At 1 of the 6 sites a carrier lies mainly on the film's atoms beyond the defect's first neighbours at charge −1, in a trap that the film has anyway or that the defect made."]}], "vertical_levels": [{"from_charge": "0", "to_charge": "+1", "above_valence_edge_in_hse06_ev": {"mean": 0.71, "standard_deviation": 0.93, "sites": 3}, "below_conduction_edge_in_hse06_ev": {"mean": 3.57, "standard_deviation": 0.8, "sites": 3}, "above_valence_edge_by_site_in_hse06_ev": [1.77, 0.28, null, null, null, 0.08], "notes_on_hse06": ["At 3 of the 6 sites there is no value, as a carrier lay away from the defect, the orbital nearest the gap wasn't the defect's, the changed state wasn't found on it, or a calculation failed. The mean leaves such sites out."]}, {"from_charge": "0", "to_charge": "−1", "above_valence_edge_in_hse06_ev": {"mean": 3.69, "standard_deviation": 0.76, "sites": 3}, "below_conduction_edge_in_hse06_ev": {"mean": 0.58, "standard_deviation": 0.56, "sites": 3}, "above_valence_edge_by_site_in_hse06_ev": [4.49, 3.6, null, null, null, 2.98], "notes_on_hse06": ["At 1 of the 6 sites it lies within the conduction band.", "At 3 of the 6 sites there is no value, as a carrier lay away from the defect, the orbital nearest the gap wasn't the defect's, the changed state wasn't found on it, or a calculation failed. The mean leaves such sites out."]}, {"from_charge": "−1", "to_charge": "0", "above_valence_edge_in_hse06_ev": {"mean": 0.73, "standard_deviation": 0.32, "sites": 3}, "below_conduction_edge_in_hse06_ev": {"mean": 3.61, "standard_deviation": 0.32, "sites": 3}, "above_valence_edge_by_site_in_hse06_ev": [0.46, 1.08, null, null, 0.66, null], "notes_on_hse06": ["At 3 of the 6 sites there is no value, as a carrier lay away from the defect, the orbital nearest the gap wasn't the defect's, the changed state wasn't found on it, or a calculation failed. The mean leaves such sites out."]}], "u_by_charge_in_hse06_ev": {"0": {"mean": -0.6, "standard_deviation": 0.59, "sites": 3}}, "states_in_hse06": [{"charge": "+1", "sites_where_it_is_the_lowest_of_the_charges_tried_somewhere_in_the_gap": 6, "sites_by_unpaired_electrons": {"0": 6}, "bonds_of_the_added_P": {"N": {"mean_number": 4.0, "mean_length_angstrom": 1.66}}, "formation_energy_in_r2scan_ev": {"mean": 1.19, "standard_deviation": 0.36, "sites": 6}}, {"charge": "0", "sites_by_where_its_carriers_lie": {"on or beside the defect": 3, "some trapped elsewhere in the film": 3}, "sites_where_it_is_the_lowest_of_the_charges_tried_somewhere_in_the_gap": 2, "sites_by_unpaired_electrons": {"1": 6}, "sites_by_element_with_most_spin": {"Si": 3, "P": 2, "N": 1}, "the_guests_spin_and_bonds_are_of": "the 3 of these sites with no carrier elsewhere", "spin_on_the_added_P_where_the_state_has_unpaired_electrons": {"mean": 0.41, "standard_deviation": 0.11, "sites": 3}, "bonds_of_the_added_P": {"N": {"mean_number": 3.3, "mean_length_angstrom": 1.72}}, "formation_energy_in_r2scan_ev": {"mean": 3.21, "standard_deviation": 0.64, "sites": 6}}, {"charge": "−1", "sites_by_where_its_carriers_lie": {"on or beside the defect": 5, "some trapped elsewhere in the film": 1}, "sites_where_it_is_the_lowest_of_the_charges_tried_somewhere_in_the_gap": 6, "sites_by_unpaired_electrons": {"0": 6}, "the_guests_spin_and_bonds_are_of": "the 5 of these sites with no carrier elsewhere", "bonds_of_the_added_P": {"N": {"mean_number": 3.0, "mean_length_angstrom": 1.72}, "Si": {"mean_number": 0.2, "mean_length_angstrom": 2.38}}, "formation_energy_in_r2scan_ev": {"mean": 5.33, "standard_deviation": 0.73, "sites": 6}}], "film": {"cells": 6, "atoms_in_a_cell": {"N": 64, "Si": 48}, "atoms_of_all_its_cells_by_number_of_bonds_in_r2scan": {"N": {"2": 9, "3": 355, "4": 20}, "Si": {"4": 277, "5": 11}}, "density_in_r2scan_rvv10_g_per_cm3": 3.07, "static_dielectric_constant_in_r2scan": 8.51, "electronic_dielectric_constant_in_r2scan": 4.21, "gap_in_hse06_ev": 4.21, "gap_in_r2scan_ev": 3.29, "cells_found_to_trap_one_hole_stably_with_nothing_added_in_hse06": "6 of 6", "level_of_that_hole_above_valence_edge_in_hse06_ev": {"mean": 0.37, "standard_deviation": 0.08, "sites": 6}, "cells_found_to_trap_one_electron_stably_with_nothing_added_in_hse06": "6 of 6", "level_of_that_electron_above_valence_edge_in_hse06_ev": {"mean": 3.05, "standard_deviation": 0.23, "sites": 6}}, "run_times": ["a batch of r²SCAN relaxations in our DFT code, 75 runs (112 atoms): 10 to 363 s each on 16 vCPUs (AMD EPYC).", "a batch of HSE06 relaxations in our DFT code, 31 runs (112 atoms): 22 to 240 s each on 16 vCPUs (AMD EPYC, Intel Xeon).", "a batch of HSE06 single points in our DFT code, 4 runs (112 atoms): 51 to 104 s each on 16 vCPUs (AMD EPYC)."]}